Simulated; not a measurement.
{"material": "amorphous Sn₆₅Al₂₆Mg₉ oxide", "nominal_atomic_percent": {"Al": 9.35, "Mg": 3.24, "O": 64.03, "Sn": 23.38}, "how_its_cells_were_made": "The learned potential PET-MAD-S 1.6 cooled 6 melts of about 100 atoms (starting temperature 3300 to 3800 K) at 72 to 83 K/ps, with its pressure corrected to DFT's, to 45% of their starting temperature, and then to 300 K in a few ps. VASP, in r²SCAN+rVV10 without spin, then relaxed each glass's atoms and volume at 0 K. Springs kept the hot anions from pairing. So fast a quench leaves more disorder than a real glass has, and the composition may really crystallise or unmix.", "cell": "Number 6 of 6. One cell's values scatter about the glass's.", "atoms_in_the_cell": {"Al": 8, "Mg": 4, "O": 62, "Sn": 23}, "structure": {"method": "A learned potential's quench, last relaxed in r²SCAN+rVV10 by our DFT code.", "cubic_cell_side_angstrom": 10.526, "positions_angstrom": {"Al": [[10.44, 4.98, 5.41], [1.47, 10.03, 6.79], [0.77, 3.13, 10.34], [7.89, 6.39, 6.54], [6.15, 10.28, 1.46], [2.45, 8.65, 2.04], [4.55, 8.27, 0.09], [8.1, 0.07, 3.37]], "Mg": [[4.75, 4.84, 5.52], [7.06, 8.98, 9.24], [7.48, 6.49, 0.15], [9.86, 7.76, 4.32]], "O": [[3.29, 5.62, 4.29], [7.6, 0.74, 1.51], [4.25, 1.8, 10.03], [4.65, 0.54, 2.05], [6.7, 9.37, 2.92], [0.28, 4.0, 8.86], [7.11, 1.65, 3.92], [2.56, 8.54, 6.45], [4.78, 0.59, 5.08], [3.46, 7.38, 9.45], [0.11, 9.62, 0.13], [8.2, 7.67, 5.41], [1.86, 0.55, 5.26], [9.64, 2.1, 10.29], [8.01, 8.41, 0.35], [4.05, 5.01, 1.82], [0.42, 6.72, 5.55], [2.96, 9.41, 0.23], [5.61, 9.69, 10.46], [6.4, 5.48, 6.96], [0.98, 6.52, 8.64], [4.19, 8.04, 1.9], [6.92, 2.18, 9.22], [0.78, 9.31, 8.28], [5.63, 8.18, 7.4], [1.48, 1.49, 10.1], [5.77, 0.24, 7.45], [9.53, 9.37, 3.02], [6.01, 5.92, 4.31], [0.78, 5.15, 3.6], [2.63, 2.81, 4.33], [1.4, 4.48, 6.34], [2.46, 4.17, 10.03], [0.73, 3.85, 1.45], [6.59, 6.38, 1.87], [1.62, 8.38, 3.64], [1.28, 7.61, 1.1], [3.17, 0.05, 7.53], [5.89, 7.21, 9.87], [8.58, 10.2, 8.36], [10.42, 3.1, 5.2], [7.88, 2.73, 6.35], [3.18, 2.61, 1.82], [6.01, 3.35, 1.14], [7.89, 4.82, 9.37], [8.87, 4.83, 4.25], [1.99, 10.46, 2.36], [5.21, 3.43, 4.02], [2.81, 2.84, 7.59], [10.52, 9.41, 5.67], [9.36, 6.91, 2.68], [8.32, 3.68, 2.06], [9.61, 1.2, 3.56], [4.4, 8.24, 4.71], [8.41, 7.42, 8.01], [3.58, 5.77, 7.04], [9.55, 6.13, 0.28], [5.11, 4.53, 9.07], [7.85, 10.32, 5.37], [5.37, 2.84, 6.84], [9.19, 5.2, 6.83], [0.51, 1.08, 7.37]], "Sn": [[6.57, 1.27, 5.9], [1.49, 2.42, 6.11], [9.71, 8.22, 1.23], [6.04, 4.67, 2.69], [10.32, 0.46, 9.19], [8.68, 2.85, 4.36], [6.89, 3.74, 7.98], [2.32, 7.12, 5.1], [2.12, 4.8, 8.14], [1.6, 8.17, 9.67], [2.41, 4.32, 2.91], [5.7, 7.64, 3.3], [4.31, 1.59, 8.07], [9.66, 5.67, 8.78], [2.94, 0.83, 0.76], [4.27, 3.76, 0.21], [9.82, 5.07, 2.21], [8.82, 9.13, 6.7], [7.79, 2.45, 0.47], [4.44, 9.4, 6.37], [4.19, 1.76, 3.58], [0.6, 10.39, 3.85], [4.99, 6.48, 8.28]]}}, "density": {"method": "The volume that VASP's r²SCAN+rVV10 gave after the learned potential's quench.", "known_error": "It was 4% from the measured density (root mean square) in 45 oxide glasses and dense films.", "g_per_cm3": 5.75}, "thermal_conductivity": {"method": "Calculated by the harmonic theory of Allen and Feldman, in r²SCAN+rVV10 without spin, by our plane-wave PAW DFT code. That relaxed the cell's atoms again at its volume, to 0.003 eV/Å, and found its force constants by perturbation theory, at 500 eV and Γ. They were interpolated to 4×4×4 wavevectors, with the long-ranged forces of the Born charges. A mode's diffusivity sums its couplings to the others by the heat flux, and we gave that sum's delta function a Gaussian's standard deviation of 1.3 meV, which is four spacings of the lower half of the modes. The modes have Bose–Einstein statistics, and the structure is frozen at every temperature. Anharmonicity, the long free paths of sound waves, any electrons' heat and a film's interfaces are left out.", "known_error": "It usually reads low, and it failed its check on films. For about 55 bulk oxide glasses at room temperature, it gave a median 0.8 of the measured value, and 0.65 to 1.1 for eight in ten. About a quarter of those were measured as diffusivities, which we multiplied by our own heat capacities. For 19 oxide and nitride films the median was 0.8 too, but that range was 0.5 to 1.6, and it predicted the changes between one laboratory's films no better than assuming none. In–Zn and In–Ga–Zn oxides read 0.45 to 0.75, and no oxide of Hf or Zr could be checked. Other temperatures are nearly unchecked, and the cold values can be much lower still, as Si₃N₄'s was at 100 K.", "cautions": ["Some of these results are doubtful; see the notes after them."], "at_300_k_w_per_m_k": 0.848, "along_x_y_and_z_at_300_k_w_per_m_k": [0.856, 0.849, 0.839], "by_temperature_w_per_m_k": {"100 K": 0.415, "150 K": 0.578, "200 K": 0.698, "250 K": 0.785, "300 K": 0.848, "400 K": 0.926, "500 K": 0.97, "600 K": 0.996}, "notes_on_the_results": {"cautions": ["In this cell, some interpolated modes away from Γ are imaginary, and are left out."]}}, "dielectric_response": {"method": "Perturbation theory in r²SCAN+rVV10 by our DFT code, on a shifted 2×2×2 mesh, with the ions' part from the harmonic modes at Γ. One soft mode can dominate that part in a cell.", "known_error": "These weren't themselves checked against measurements. In 356 oxide cells both constants were a median 2% above those of a method in VASP, whose static constant erred by about 25% against measured oxides. That one was 1.6 to 1.8 times too high for five of nine films with much La or Zr, and only 0.4 to 0.6 of the four highest measured constants, those of Nb₂O₅, SrTa₂O₆, LaLuO₃ and a bismuth borate.", "electronic_dielectric_constant": 3.9, "static_dielectric_constant": 17.4, "mean_born_charges_e": {"Al": 2.95, "Mg": 2.17, "O": -2.01, "Sn": 4.03}}, "run_times": ["r²SCAN+rVV10 relaxation, perturbation theory with a field and Allen–Feldman sums in our DFT code (97 atoms): 478 s on 16 vCPUs (AMD EPYC)."]}